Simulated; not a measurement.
{"formula": "Pb2TiO(SeO3)2ClF", "space_group": "P2_1", "property": "Bader charges", "method": {"name": "r²SCAN, with Bader's analysis of the density", "program": "our DFT code", "known_error": "In our tests on over 100 crystals, our DFT code's and VASP's mean charges of an element differed by 0.01 e in the median, and by about 0.3 e at most, in perchlorates, where our DFT code's match a calculation with all the electrons."}, "notes": ["A Bader charge is not an oxidation state: in a salt it's usually smaller, and in an alloy it also counts how the atoms share the space.", "Our own script averages the atoms' charges, and gives any maximum of the density on a bond between two like atoms of a non-metal or metalloid to those atoms.", "The values leave out spin–orbit coupling.", "The remaining notes are on the crystal's structure and ground state.", "The gap in r²SCAN is typically 20 to 30% too narrow, by our tests."], "structure": {"cell": {"a": 8.363, "b": 5.38, "c": 10.792, "beta": 111.65}, "sites": [["Pb", "2a", 0.1668, 0, 0.1889], ["Pb", "2a", 0.2944, 0.5405, 0.5033], ["Ti", "2a", 0.3492, 0.5441, 0.9555], ["Se", "2a", 0.125, 0.0386, 0.8073], ["Se", "2a", 0.4902, 0.5451, 0.278], ["Cl", "2a", 0.1238, 0.0624, 0.4465], ["O", "2a", 0.0886, 0.5904, 0.2651], ["O", "2a", 0.1228, 0.7686, 0.892], ["O", "2a", 0.1689, 0.2599, 0.9312], ["O", "2a", 0.3246, 0.6095, 0.1293], ["O", "2a", 0.4169, 0.2965, 0.337], ["O", "2a", 0.4414, 0.7715, 0.3701], ["O", "2a", 0.4714, 0.8382, 0.9637], ["F", "2a", 0.3241, 0.4824, 0.7772]], "relaxed_in": "r²SCAN", "starting_structure": "a measured one from the Crystallography Open Database"}, "values": {"mean_charges_e": {"Pb": 1.5, "Ti": 2.39, "Se": 2.07, "Cl": -0.7, "O": -1.15, "F": -0.75}, "mean_basin_volumes_Å3": {"Pb": 22.4, "Ti": 6.9, "Se": 15.0, "Cl": 30.0, "O": 14.0, "F": 15.6}}, "ground_state": {"method": "r²SCAN", "program": "our DFT code", "energy_above_hull_meV_per_atom": 0, "magnetic_order": "none"}, "run_times": {"this_property": ["Our DFT code, r²SCAN single point with Bader charges (28 atoms, 96 k-points): 32 s on 16 vCPUs (AMD EPYC)."]}}